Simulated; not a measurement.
{"formula": "V4Mo3Mn", "space_group": "P4/mmm", "property": "magnetic moments under pressure", "method": {"name": "r²SCAN, from cells of slightly less and more volume with the shape and atoms relaxed, at 0 K", "program": "dft", "known_error": "In our tests of r²SCAN on three strongly magnetic metals, the net moment's fall with pressure was within 12% of the measured one in two of them, but three times too small in YFe₂, and in 29 crystals whose d ln m/d ln V was 1 or more, another meta-GGA found no magnetic order in half, and typically differed by a factor of two in the rest."}, "notes": ["r²SCAN can give V, Cr or Mn moments that are too large, or that the real metal lacks, and may then make it far too soft. In one test, on ten metals in which a third or more of the atoms were of those elements and had at least 1 μB, three bulk moduli were 24 to 43% below the measured ones, and the rest within 18%.", "The remaining notes are on the crystal's structure and ground state.", "r²SCAN can give a metal moments that are too large, or that the real one lacks, and can choose the wrong order."], "caution": "The crystal's structure or ground state is in some doubt; see the notes after the results.", "values": {"log_moment_slope_with_log_volume": 3.14, "hydrostatic_bulk_modulus_GPa": 179}, "structure": {"cell": {"a": 3.047, "c": 12.154}, "sites": [["V", "2g", 0, 0, 0.1264], ["V", "2g", 0, 0, 0.3769], ["Mo", "1c", 0.5, 0.5, 0], ["Mo", "2h", 0.5, 0.5, 0.2527], ["Mn", "1d", 0.5, 0.5, 0.5]], "relaxed_in": "r²SCAN", "starting_structure": "a calculated one from the Alexandria database"}, "ground_state": {"method": "r²SCAN", "program": "dft", "energy_above_hull_meV_per_atom": 27, "magnetic_order": "antiferromagnetic", "kind_of_order_is_decided_in_this_method": false}, "notes_on_the_results": {"notes": ["With 2% less and more volume (steps of 0.02 in ln V), and the shape and atoms relaxed, in the same magnetic order, the pressure changes by +3.71 and −3.43 GPa, which is a bulk modulus of 179 GPa. Each 1% of volume changes a by 0.33% and c by 0.34%.", "The integral of the spin density's size, which is 0.86 μB per atom, changes by −6.52% when squeezed and by +6.05% when stretched, so d ln m/d ln V is 3.14.", "The remaining notes are on the crystal's structure and ground state.", "The magnetic order is undecided, since the lowest states are too close to rank with confidence."]}, "run_times": {"this_property": ["r²SCAN relaxation in a fixed cell, 5 runs (16 atoms, 392 k-points, spin-polarised): from 21 s (2 steps) to 60 s (4 steps) on 16 vCPUs, summing to 3.6 min."]}}